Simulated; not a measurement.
{"formula": "YBi(BO3)2", "space_group": "R-3", "property": "electronic permittivity and Born charges", "method": {"name": "HSE06 perturbation theory, with the ions held, on the structure from r²SCAN", "program": "dft", "known_error": "In our tests of HSE06 on 19 crystals without moments, the electronic permittivity was typically 2% from the measured one, and at worst 35% too low."}, "notes": ["The indices and the reflectance, at normal incidence, hold well below the gap and above the vibrations, and the polarisability is by Clausius and Mossotti's relation. A single permittivity is a mean over directions, and the single index and the reflectance follow from the mean electronic permittivity. The principal indices are listed lowest first, and the birefringence is their spread.", "Tensors have x along a and y in the plane of a and b, and a Born tensor is that of the atom at its site's listed position, with a row for each direction of the field.", "The structure's stability wasn't tested in HSE06.", "The values leave out spin–orbit coupling.", "The remaining notes are on the crystal's structure and ground state.", "With spin–orbit coupling a gap in r²SCAN is usually too narrow, so it needn't be nearer the real one than the gap without."], "values": {"electronic_permittivity": 3.66, "refractive_index": 1.91, "principal_refractive_indices": [1.839, 1.948, 1.948], "birefringence": 0.11, "reflectance_below_the_gap": 0.098, "electronic_polarisability_Å3_per_formula_unit": 14.0, "electronic_permittivity_tensor": [[3.8, 0, 0], [0, 3.8, 0], [0, 0, 3.38]], "born_charges_e": [{"site": "Y", "mean": 4.11, "tensor": [[3.87, 0.18, 0], [-0.18, 3.87, 0], [0, 0, 4.59]]}, {"site": "Bi", "mean": 4.57, "tensor": [[4.61, 0.1, 0], [-0.1, 4.61, 0], [0, 0, 4.48]]}, {"site": "B", "mean": 2.28, "tensor": [[3.16, -0.52, 0], [0.52, 3.16, 0], [0, 0, 0.5]]}, {"site": "O", "mean": -2.2, "tensor": [[-2.41, 0.65, 0.9], [0.4, -2.52, 0.18], [0.71, 0.32, -1.68]]}]}, "structure": {"cell": {"a": 5.052, "c": 16.888}, "sites": [["Y", "3a", 0, 0, 0], ["Bi", "3b", 0, 0, 0.5], ["B", "6c", 0, 0, 0.2512], ["O", "18f", 0.0155, 0.2802, 0.7485]], "relaxed_in": "r²SCAN", "starting_structure": "a calculated one, made by putting other elements into a structure from the Materials Project or the Crystallography Open Database and relaxing it with the learned potential PET-OMat"}, "ground_state": {"method": "r²SCAN", "program": "dft", "energy_above_hull_meV_per_atom": 23, "magnetic_order": "none"}, "notes_on_the_results": {"notes": ["The remaining notes are on the crystal's structure and ground state.", "Without spin–orbit coupling, a wide gap in r²SCAN of an oxide of Bi is typically within about 10% of the measured edge of absorption."]}, "run_times": {"this_property": ["HSE06 single point (10 atoms, 25 k-points): 7 s on 16 vCPUs (AMD EPYC).", "HSE06 DFPT permittivity and Born charges with their ground state (10 atoms, 25 k-points, further k-points of its own for the field's response): 22 s on 16 vCPUs (AMD EPYC).", "Together these used 7.7 vCPU-minutes."]}}